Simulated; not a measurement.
{"formula": "CoPdO2", "space_group": "R-3m", "property": "the elastic constants, and the bulk, shear and Young's moduli", "method": {"name": "small strains, starting from the crystal as relaxed in revTPSS", "program": "VASP 6.6.1", "run_in": "revTPSS", "as_run": ["VASP strained the relaxed crystal, in revTPSS."], "by_quantity": ["bulk modulus: revTPSS, Hill's mean"], "in_general": "The cell is strained slightly along each independent direction, its atoms are relaxed, and the elastic constants are read from the stresses, in the ground state's own method and magnetic order. The moduli are Hill's means for a dense polycrystal at 0 K. They say how a perfect crystal gives at first, and nothing of when it yields or breaks. Our DFT code, VASP or ABINIT gives the forces and stresses, and our own scripts fit the constants to them. Outside our DFT code they also relax the atoms, and they correct VASP's stress for its cutoff."}, "notes": ["VASP strained the relaxed crystal, in revTPSS."], "values": {"bulk_modulus_in_GPa": 225, "shear_modulus_in_GPa": 85, "Young's_modulus_in_GPa": 226}, "structure": {"cell": {"a": 2.822, "c": 17.811}, "sites": [["Co", "3a", 0, 0, 0], ["Pd", "3b", 0, 0, 0.5], ["O", "6c", 0, 0, 0.3877]], "relaxed_in": "revTPSS", "starting_structure": "a calculated one from the Materials Project"}, "notes_on_the_results": {"notes": ["Elastic constants in GPa (atoms relaxed under strains of about 2%, x along a and y in the plane of a and b): C₁₁ = 329, C₁₂ = 133, C₁₃ = 151, C₃₃ = 568, C₄₄ = 52.2, C₁₄ = −4.9.", "A polycrystal, by Hill's mean: bulk modulus 225 GPa, shear modulus 84.9 GPa, Young's modulus 226 GPa, Poisson's ratio 0.33."]}, "run_times": {"this_calculation": ["The learned potential PET-OMat, finite-difference Hessian to precondition DFT's relaxation, 4 runs (4 atoms): 10 to 11 s each on 4 vCPUs (AMD EPYC), summing to 41 s.", "VASP, revTPSS relaxation in a fixed cell for the elastic constants, 4 runs (4 atoms, 26×26×26 k-mesh, 3 steps): 61 to 95 min each on 32 vCPUs, summing to 4.9 h.", "Together these used 158 vCPU-hours."]}}